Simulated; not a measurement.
{"formula": "SrNi4Zn8", "space_group": "I4/mmm", "property": "pair of antisites", "of": {"defect": "Ni and Zn on each other's sites", "charge": 0}, "method": {"name": "r²SCAN supercell, relaxed in a fixed cell", "program": "dft", "known_error": "It wasn't checked against measurement; in our tests larger cells changed it by up to 0.52 eV, and may change it by more where the two atoms aren't neighbours or leave their sites."}, "notes": ["Two nearby atoms of unlike elements, from among Ni, Sr and Zn, were exchanged in a supercell of 52 atoms that repeats every 10.0 Å, and all atoms were relaxed in the fixed cell.", "An element's sites are numbered in the order in which the structure lists them."], "structure": {"cell": {"a": 8.599, "c": 5.01}, "sites": [["Sr", "2a", 0, 0, 0], ["Ni", "8f", 0.25, 0.25, 0.25], ["Zn", "8i", 0.3437, 0, 0], ["Zn", "8j", 0.2666, 0.5, 0]], "relaxed_in": "r²SCAN", "starting_structure": "a calculated one from the Alexandria database"}, "values": {"energy_to_exchange_two_nearby_atoms_eV": 0.36}, "ground_state": {"method": "r²SCAN", "program": "dft", "energy_above_hull_meV_per_atom": 39, "magnetic_order": "none"}, "notes_on_the_results": {"notes": ["The cheapest pair is Ni–Zn2 (2.49 Å), whose exchange takes 0.36 eV.", "The mean distance to the atoms that were nearest to each site goes from 2.54 to 2.59 Å with Zn on Ni's site (3 Ni and 7 Zn, which end at 2.48 to 2.74 Å) and from 2.58 to 2.53 Å with Ni on Zn2's site (5 Zn and 3 Ni, which end at 2.46 to 2.62 Å).", "A learned potential (PET-OMat) gave DFT its first guesses, and found no other low minimum by pushing the atoms around this pair, leaving aside any in which it goes back. Also relaxed: Ni–Zn1 (2.62 Å), 0.06 eV higher. Further pairs were relaxed only with that potential, which puts Sr–Zn1 (2.96 Å), Sr–Zn2 (3.21 Å) and Ni–Sr (3.29 Å) higher, though it can misrank them."]}, "run_times": {"this_property": ["The learned potential PET-OMat, relaxations of a supercell with an antisite pair (52 atoms, 5 defect positions): 35 s on 16 vCPUs (AMD EPYC).", "r²SCAN relaxation in a fixed cell, 3 runs (52 atoms, 3×3×3 k-mesh, 4 steps): 43 to 72 s each on 16 vCPUs (AMD EPYC), summing to 2.7 min.", "r²SCAN single point, 6 runs (52 atoms): from 1.9 min (3×3×3 k-mesh, spin-polarised) to 4.8 min (192 k-points) on 16 vCPUs (AMD EPYC), summing to 17 min.", "r²SCAN single point, 2 runs (13 atoms): 8 s (108 k-points) and 23 s (768 k-points) on 4 vCPUs (AMD EPYC).", "Together these used 5.5 vCPU-hours.", "Its runs, timed or not, include those on the perfect crystal."]}}